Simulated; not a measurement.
{"material": "amorphous Hf₃₄Si₃₄Ta₃₂ oxide", "family": "amorphous high-κ oxides", "design": {"base": "Hf", "second": "Ta", "second_percent": 32, "third": "Si", "third_percent": 34, "fourth": null, "fourth_percent": 0, "nitrogen": 0}, "nominal_atomic_percent": {"Hf": 10.76, "O": 68.35, "Si": 10.76, "Ta": 10.13}, "method": "One cell of this glass, which learned potentials quenched from the melt and DFT then relaxed. One cell's values scatter about the glass's. Springs kept the hot anions from pairing. So fast a quench leaves more disorder than a real glass has, and the composition may really crystallise or unmix. VASP then calculated the cells in r²SCAN+rVV10 at one k-point, without spin. A cell counts as relaxed if no force is over 0.15 eV/Å. A learned potential proposes how the ions follow a strain or a field, and directions in which it slides are pinned. That can leave one cell's modulus a fifth too high. The moduli are Voigt's averages, an upper bound. Neighbours are counted within 1.32 times the cation's usual distance to its three nearest anions, and their means are over the cations. The mean bond length averages each kind of bond's median. The formation energy is from the elements' crystals and molecules, whose runs had their own cutoff and k-meshes, with no correction. The electrons' responses are plain r²SCAN's. The spectrum is of independent electrons on a finer mesh, with the empty bands raised by HSE06's shift. Tauc's line is fitted where α is 30,000 to 200,000 per cm, and no gap is given where it ends well below the cells' lowest transitions. The index is at 633 nm, from ε∞ in a finite field, with that spectrum's dispersion.", "check_against_measurements": {"summary": "Against measurements on dense films and bulk glasses of oxides and oxynitrides, this method's mean error, and its root-mean-square error in a change, were: density 1% low and 5% (45 cases); Young's modulus 18% low and 21% (29 cases); index 1% high and 3% (34 cases); dielectric constant κ 3% low and 37% (76 cases); Tauc gap 13% low and 23% (31 cases, and 1 with no value). Over amorphous materials of all sorts, they were 1% high and 2% for 50 bond lengths, and 1% high and 13% for 53 coordination numbers. No formation energy or thermal conductivity was compared.", "properties": {"density": {"bar": "met", "least_change_taken_as_resolved": "12%"}, "Young's modulus": {"bar": "missed, with an error in a change of 21% (23% among films), against a bar of 11% and 64% for predicting no change", "least_change_taken_as_resolved": "26%"}, "refractive index": {"bar": "missed, with an error in a change of 4.1% among films, against a bar of 3.5% and 19% for predicting no change", "least_change_taken_as_resolved": "7%"}, "dielectric constant κ": {"bar": "missed, with an error in a change of 37% (45% among films), against a bar of 15% and 90% for predicting no change", "least_change_taken_as_resolved": "57%"}, "Tauc gap": {"bar": "missed, with an error in a change of 23%, against a bar of 9% and 39% for predicting no change", "least_change_taken_as_resolved": "26%"}, "mean bond length": {"bar": "missed, with an error in a change of 2.7% among films, against a bar of 2% and 22% for predicting no change", "least_change_taken_as_resolved": "4%"}, "mean coordination number": {"bar": "missed, with an error in a change of 13% (15% among films), against a bar of 10% and 69% for predicting no change", "least_change_taken_as_resolved": "17%"}}}, "atoms_in_the_cell": {"Hf": 11, "O": 69, "Si": 11, "Ta": 10}, "density_g_per_cm3": 6.112, "youngs_modulus_gpa": 81.334, "mean_coordination": 5.062, "mean_bond_length_angstrom": 1.909, "formation_energy_ev_per_atom": -3.207, "static_dielectric_constant": 9.706, "refractive_index": 1.854, "tauc_gap_ev": 5.455, "bulk_modulus_gpa": 48.393, "shear_modulus_gpa": 33.337, "electronic_dielectric_constant": 3.342, "hse06_gap_between_levels_at_gamma_ev": 5.443, "failures": [], "structure_from_the_learned_potential": {"cubic_cell_side_angstrom": 11.26, "positions_angstrom": {"Hf": [[5.267, 11.144, 0.974], [2.395, 9.44, 2.824], [5.313, 1.686, 3.655], [7.376, 3.637, 5.607], [10.251, 4.615, 9.295], [11.254, 2.888, 0.722], [6.412, 7.208, 7.974], [2.162, 11.08, 10.941], [4.794, 10.463, 9.079], [4.317, 5.398, 9.845], [3.009, 8.107, 8.31]], "O": [[10.821, 7.867, 11.252], [9.671, 2.679, 10.591], [3.794, 3.8, 10.859], [3.272, 4.933, 1.927], [6.751, 10.444, 8.732], [9.667, 10.114, 1.808], [10.335, 9.852, 6.624], [1.352, 3.27, 2.284], [6.236, 5.361, 6.206], [2.86, 9.53, 9.758], [3.377, 2.411, 3.364], [1.226, 0.916, 3.6], [7.631, 7.907, 6.579], [10.731, 6.929, 5.823], [8.955, 0.456, 8.274], [6.542, 2.996, 7.558], [5.494, 9.347, 5.38], [5.15, 6.773, 10.988], [8.591, 4.399, 8.091], [10.459, 1.426, 1.839], [8.618, 2.133, 6.007], [4.237, 4.182, 7.714], [5.909, 0.001, 2.869], [1.404, 7.917, 7.114], [2.964, 7.602, 2.494], [3.699, 10.036, 7.192], [11.193, 1.058, 6.7], [7.058, 2.788, 3.648], [4.195, 0.424, 10.611], [7.639, 0.807, 10.648], [9.981, 4.223, 1.812], [1.418, 3.371, 4.877], [9.161, 8.784, 4.341], [0.576, 9.418, 3.866], [1.907, 0.785, 9.098], [1.412, 5.302, 6.569], [0.376, 3.255, 8.617], [8.645, 4.573, 4.36], [9.277, 6.845, 2.154], [7.144, 3.311, 10.124], [7.826, 2.651, 1.259], [2.792, 6.475, 9.386], [2.742, 2.208, 6.806], [7.03, 7.689, 3.621], [1.712, 5.852, 3.969], [7.165, 7.915, 1.048], [7.145, 5.458, 2.119], [6.214, 5.333, 8.899], [5.683, 9.521, 11.056], [4.905, 1.03, 8.221], [1.933, 1.889, 0.389], [8.89, 9.882, 10.249], [0.261, 4.64, 11.019], [0.184, 10.806, 10.425], [3.664, 4.91, 5.284], [5.435, 2.943, 5.355], [0.98, 10.254, 1.446], [0.926, 6.275, 1.622], [9.947, 0.211, 4.427], [3.476, 10.515, 1.485], [3.18, 10.018, 4.509], [4.377, 6.745, 7.169], [4.852, 2.019, 1.51], [5.024, 8.442, 8.676], [4.685, 0.663, 5.504], [7.244, 7.703, 9.676], [7.843, 10.654, 5.719], [9.252, 5.667, 10.702], [10.998, 6.166, 8.376]], "Si": [[7.148, 3.995, 8.678], [4.632, 5.284, 6.518], [0.501, 6.56, 7.04], [2.28, 6.13, 2.463], [7.654, 7.034, 2.286], [6.282, 7.959, 10.957], [8.116, 2.34, 10.981], [4.226, 10.333, 5.68], [1.763, 2.415, 3.63], [2.043, 4.849, 5.169], [8.06, 11.011, 9.418]], "Ta": [[10.882, 11.217, 2.884], [3.26, 3.095, 1.244], [1.194, 1.827, 7.809], [9.335, 0.462, 6.37], [7.315, 8.936, 5.095], [4.629, 2.295, 6.993], [10.37, 9.662, 0.117], [8.224, 4.015, 2.606], [10.713, 8.732, 5.26], [10.466, 6.128, 0.803]]}}, "structure_relaxed_by_dft": {"cubic_cell_side_angstrom": 11.21, "positions_angstrom": {"Hf": [[5.302, 11.114, 0.948], [2.397, 9.435, 2.788], [5.376, 1.708, 3.621], [7.415, 3.657, 5.644], [10.184, 4.576, 9.238], [0.023, 2.831, 0.704], [6.343, 7.175, 7.902], [2.173, 11.054, 10.898], [4.771, 10.426, 9.025], [4.158, 5.401, 9.701], [2.935, 8.139, 8.182]], "O": [[10.799, 7.807, 11.197], [9.626, 2.642, 10.531], [3.699, 3.841, 10.796], [3.331, 4.91, 2.0], [6.733, 10.38, 8.721], [9.622, 10.031, 1.836], [10.263, 9.787, 6.662], [1.388, 3.254, 2.264], [6.201, 5.379, 6.211], [2.828, 9.532, 9.667], [3.396, 2.358, 3.373], [1.24, 0.877, 3.569], [7.648, 7.86, 6.577], [10.589, 6.832, 5.779], [8.932, 0.476, 8.327], [6.476, 2.997, 7.548], [5.512, 9.3, 5.405], [4.996, 6.758, 10.874], [8.492, 4.421, 8.055], [10.431, 1.397, 1.829], [8.637, 2.164, 6.099], [4.165, 4.175, 7.666], [5.941, 0.006, 2.846], [1.297, 7.925, 6.942], [2.975, 7.598, 2.486], [3.655, 10.025, 7.118], [11.203, 0.972, 6.691], [7.175, 2.739, 3.698], [4.213, 0.454, 10.556], [7.564, 0.781, 10.674], [10.025, 4.194, 1.823], [1.377, 3.35, 4.836], [9.193, 8.791, 4.372], [0.6, 9.424, 3.885], [1.95, 0.867, 9.085], [1.401, 5.284, 6.537], [0.354, 3.273, 8.493], [8.687, 4.594, 4.402], [9.224, 6.766, 2.138], [7.094, 3.284, 10.106], [7.834, 2.65, 1.297], [2.644, 6.514, 9.24], [2.746, 2.205, 6.695], [7.037, 7.652, 3.625], [1.682, 5.858, 3.948], [7.054, 7.78, 1.04], [7.085, 5.374, 2.194], [6.108, 5.319, 8.885], [5.632, 9.463, 11.005], [4.876, 1.024, 8.154], [1.962, 1.869, 0.412], [8.867, 9.823, 10.275], [0.262, 4.581, 10.927], [0.2, 10.795, 10.366], [3.637, 4.87, 5.216], [5.471, 2.99, 5.302], [0.966, 10.173, 1.417], [0.99, 6.208, 1.556], [9.882, 0.291, 4.452], [3.484, 10.51, 1.466], [3.227, 10.009, 4.444], [4.292, 6.724, 7.102], [4.901, 2.054, 1.512], [4.943, 8.41, 8.597], [4.744, 0.682, 5.456], [7.159, 7.647, 9.616], [7.821, 10.631, 5.761], [9.195, 5.609, 10.675], [10.917, 6.149, 8.34]], "Si": [[7.059, 4.001, 8.677], [4.584, 5.263, 6.462], [0.44, 6.511, 6.978], [2.309, 6.117, 2.459], [7.599, 6.954, 2.286], [6.185, 7.886, 10.892], [8.075, 2.324, 10.965], [4.254, 10.311, 5.631], [1.78, 2.379, 3.61], [2.012, 4.826, 5.126], [8.029, 10.94, 9.442]], "Ta": [[10.801, 11.143, 2.93], [3.286, 3.104, 1.255], [1.225, 1.838, 7.746], [9.31, 0.457, 6.425], [7.345, 8.893, 5.096], [4.634, 2.285, 6.912], [10.39, 9.613, 0.153], [8.275, 4.0, 2.652], [10.747, 8.675, 5.323], [10.446, 6.063, 0.796]]}}, "run_times": ["melt and quench on the learned potential PET-MAD-S 1.6 (with VASP's single points, to correct its pressure), 6 runs (98 to 101 atoms): 6,424 to 7,470 s each on 4 vCPUs (AMD EPYC).", "r²SCAN+rVV10 relaxation in VASP, 6 runs (98 to 101 atoms): 354 to 1,588 s each on 16 vCPUs (AMD EPYC, Intel Xeon).", "r²SCAN response to a field in VASP, 4 runs (101 atoms): 2,383 to 4,341 s each on 16 vCPUs (AMD EPYC).", "r²SCAN+rVV10 force constants in VASP, 4 runs (101 atoms): 590 to 1,365 s each on 16 vCPUs (AMD EPYC, Intel Xeon).", "r²SCAN+rVV10 elastic constants in VASP, 6 runs (98 to 101 atoms): 828 to 1,387 s each on 16 vCPUs (AMD EPYC, Intel Xeon).", "HSE06 levels in VASP, 4 runs (101 atoms): 195 to 306 s each on 16 vCPUs (AMD EPYC, Intel Xeon).", "r²SCAN optical spectrum in VASP, 4 runs (101 atoms): 444 to 846 s each on 16 vCPUs (AMD EPYC, Intel Xeon).", "r²SCAN response to a field in VASP (again, by damped steps, as the Born charges had missed their sum rule) (101 atoms): 1,641 s on 16 vCPUs (Intel Xeon)."]}